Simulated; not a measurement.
{"formula": "Ag2MoO2F4", "space_group": "C2/m", "property": "orbital make-up of the electronic states", "method": {"name": "r²SCAN+rVV10, with Löwdin's projections of the states", "program": "our DFT code", "known_error": "In our tests on 61 crystals, our DFT code and VASP agreed within 0.05 eV on a centre and 1 point on a share nine times in ten, but another choice of orbitals often changes a share by 10 to 60% of itself, and typically moves a centre by 0.1 eV, or by 0.3 for an early metal's d and 0.7 for a metal's p."}, "notes": ["Our DFT code projects the states on free atoms' orbitals, made orthogonal by Löwdin's method, and our own script averages over energy, so counts and shares are approximate.", "A shell's centre is the mean energy of the middle 80% of its filled states, over all its element's atoms, and its marks are the means around their 10% and 90% points. Its count includes its share of the bonds, so a formally empty shell has one too.", "What a shell has below the lowest energy that is counted, as in the 2s bands of N, O and F, is left out, so its count can be short.", "Energies are from the valence-band top, and states are counted down to −12 eV. A shell may have gaps between its marks, so its centre is a mean and needn't be a level. Weight in a distant band can pull a mark far out, and the centre too.", "The shares of the highest filled and the lowest empty state are means over any states that are degenerate with them. Those within 0.3 eV can differ, since a flatter band nearby can outweigh that state.", "The rest of the states lies in shells that aren't named, such as most elements' outer s, or in no orbital, as between the atoms. Most metals' empty p shells aren't projected on, so their neighbours' counts and shares take in part of that weight.", "The remaining notes are on the crystal's structure and ground state.", "r²SCAN+rVV10 puts Cu's and Ag's filled d levels too high, so such a compound's gap is typically 1 to 2 eV too narrow, and can close."], "caution": "The crystal's structure or ground state is in some doubt; see the notes after the results.", "values": {"filled_shells": {"Ag 4d": {"electrons_per_atom": 9.9, "centre_eV": -1.52, "lower_mark_eV": -3.2, "upper_mark_eV": -0.8}, "Mo 4d": {"electrons_per_atom": 3.2, "centre_eV": -5.68, "lower_mark_eV": -7.0, "upper_mark_eV": -1.8}, "O 2p": {"electrons_per_atom": 4.8, "centre_eV": -2.94, "lower_mark_eV": -5.8, "upper_mark_eV": -0.7}, "F 2p": {"electrons_per_atom": 5.5, "centre_eV": -4.95, "lower_mark_eV": -6.7, "upper_mark_eV": -3.0}}, "shares_within_0.3_eV_of_the_valence_band_top_percent": {"Ag 4d": 55, "O 2p": 37, "F 2p": 2, "Mo 4d": 2, "the rest": 4}, "shares_within_0.3_eV_of_the_conduction_band_bottom_percent": {"Mo 4d": 69, "F 2p": 25, "Ag 4d": 1, "the rest": 4}, "shares_of_the_highest_filled_state_percent": {"Ag 4d": 53, "O 2p": 42, "F 2p": 2, "the rest": 2}, "shares_of_the_lowest_empty_state_percent": {"Mo 4d": 71, "F 2p": 20, "the rest": 8}}, "structure": {"cell": {"a": 9.62, "b": 5.36, "c": 4.677, "beta": 101.08}, "sites": [["Ag", "4i", 0.3378, 0, 0.6474], ["Mo", "2a", 0, 0, 0], ["O", "4i", 0.1454, 0, 0.304], ["F", "8j", 0.0916, 0.2573, 0.8193]], "relaxed_in": "r²SCAN+rVV10", "starting_structure": "a calculated one from the Alexandria database"}, "ground_state": {"method": "r²SCAN+rVV10", "program": "our DFT code", "energy_above_hull_meV_per_atom": 109, "magnetic_order": "none"}, "notes_on_the_results": {"notes": ["The remaining notes are on the crystal's structure and ground state.", "The crystal's relaxation moved far from the starting structure."]}, "run_times": {"this_property": ["Our DFT code, r²SCAN+rVV10 single point with density of states (9 atoms, 6×6×6 k-mesh, 12×12×12 k-mesh for the density of states): 19 s on 16 vCPUs (AMD EPYC)."]}}